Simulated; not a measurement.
{"conductor": "Ta (bcc)", "boundary": "Σ35 (513)[11-2] symmetric tilt boundary", "disorientation_deg": 34.0, "series": ["The resistance of grain boundaries in Ta (bcc): symmetric tilt about [11-2]", "The resistance of the Σ35 (513)[11-2] symmetric tilt boundary in cubic conductors"], "method": "Landauer transmission at zero bias between two semi-infinite perfect crystals, from plane-wave PAW DFT in our DFT code, in r²SCAN, PBEsol, LAK (the meta-GGA of Lebeda, Aschebrock and Kümmel) and PBEsol+SOC (with spin–orbit coupling), all on one structure. The junction's potential comes from a slab of 173 atoms, with about 15 Å or more of each crystal, k-points that span 38 Å or more, a Gaussian smearing of 0.1 eV and no search for lower electronic states. Each crystal's potential comes from a bulk run of its own. The plane waves fade out smoothly around 330 eV in r²SCAN, 300 eV in PBEsol, 570 eV in LAK and 300 eV in PBEsol+SOC. The conductance per area, G, is averaged over the electrons' energies at 300 K, with the atoms at rest, and is summed over 272 inequivalent k-points in r²SCAN, which the program refined. With G₁ and G₂ the perfect crystals' ballistic conductances, the specific resistance is 1/G − (1/G₁ + 1/G₂)/2, a formula that takes the arriving electrons' directions to be randomised. 1 fΩ m² is 10⁻¹⁵ Ω m². In r²SCAN, PBEsol, LAK and PBEsol+SOC we left out the program's second self-consistent run, at 300 K and on refined k-points.", "structure_found_by": "The clean boundary is flat, ordered and at 0 K. 4,343 trials on interatomic potentials, ranked by the learned potential PET-MAD, proposed its forms. r²SCAN relaxed the best in a periodic bicrystal, whose boundaries are about 12 Å apart, and this is the lowest that ended soundly, or the simplest that ties with it. It was then set between two perfect crystals at r²SCAN's lattice, which were held at the offset of that bicrystal's grains, and r²SCAN relaxed the 18 Å between them again, in a slab with about 7 Å or more of each.", "tests": "On 15 ordered grain boundaries in 11 conductors, 25 Å of each crystal in the slab changed the resistance by at most 0.5%. Relaxing a region about 10 Å thicker around each of those boundaries changed its resistance by at most 2%. As a second code, SIESTA with TBtrans repeated 200 of our smaller ordered boundaries in PBEsol, on the same structures and by the same formula. Of those, 95 had a guest, and 183 were drawn at random. It gave no result on 2 more. Our DFT code's whole resistance differed from SIESTA's by a median 1.3%, and by at most 20%.", "lab_check": "This method missed its lab check. As a share of what measured polycrystals show for each boundary crossed, which is itself uncertain by up to twofold, the median resistance of clean coincidence boundaries was about 90% in Al, 20% in Cu and 20% in Ni. Against less certain measurements it was about 50% in Au and 80% in Mo. Aluminium's coherent twin resisted 9 times as much as in its one measurement, in each of two programs. Earlier studies by this method missed too, as real boundaries in bulk metals resisted more than the calculated ones.", "doubts": ["Some of these results are doubtful; see the notes after them."], "results": {"r²SCAN": {"specific_resistance_fOhm_m2": 1.01, "conductance_per_fOhm_m2": 0.6309, "perfect_crystal's_ballistic_conductance_per_fOhm_m2": 1.73, "percent_of_channels_reflected": 63.6, "program's_estimate_of_the_k_sum's_error_in_the_conductance_percent": 0.7}, "PBEsol": {"specific_resistance_fOhm_m2": 0.944, "conductance_per_fOhm_m2": 0.6635, "perfect_crystal's_ballistic_conductance_per_fOhm_m2": 1.78, "percent_of_channels_reflected": 62.6, "program's_estimate_of_the_k_sum's_error_in_the_conductance_percent": 0.6}, "LAK": {"specific_resistance_fOhm_m2": 1.09, "conductance_per_fOhm_m2": 0.5906, "perfect_crystal's_ballistic_conductance_per_fOhm_m2": 1.65, "percent_of_channels_reflected": 64.1, "program's_estimate_of_the_k_sum's_error_in_the_conductance_percent": 0.4}, "PBEsol+SOC": {"specific_resistance_fOhm_m2": 0.955, "conductance_per_fOhm_m2": 0.6574, "perfect_crystal's_ballistic_conductance_per_fOhm_m2": 1.77, "percent_of_channels_reflected": 62.8, "program's_estimate_of_the_k_sum's_error_in_the_conductance_percent": 0.8}}, "range_across_methods_as_percent_of_their_mean": 14.2, "resistivity_that_one_such_boundary_across_a_line_every_10_nm_would_add_uOhm_cm": {"r²SCAN": 10.1, "PBEsol": 9.44, "LAK": 10.9, "PBEsol+SOC": 9.55}, "copper_calculated_likewise": {"boundary": "Σ5 (210)[001] symmetric tilt boundary", "specific_resistance_fOhm_m2": {"r²SCAN": 0.142, "PBEsol": 0.14, "LAK": 0.146}, "this_boundary's_over_that": {"r²SCAN": 7.1, "PBEsol": 6.7, "LAK": 7.5}}, "the_boundary": {"about": "In r²SCAN, for the clean boundary in the periodic bicrystal. A bond joins atoms within 3.99 Å. An atom is disturbed if its neighbours lie, as a root mean square, over a tenth of the shortest bond from their places in either grain. The grains are distorted even in their middles, so the bicrystal's two boundaries interact. ", "lattice_constants_A": [3.305, 3.305, 3.305], "energy_J_m2": 1.548, "excess_volume_A3_per_A2": 0.24, "repeat's_area_A2": 64.6, "the_boundary's_plane_is": "no mirror or glide plane", "disturbed_atoms_per_nm2": 38.7, "net_bonds_missing_per_nm2": 6.2, "shortest_distances_A": {"bicrystal": {"Ta–Ta": 2.6}, "bulk": {"Ta–Ta": 2.86}}}, "its_electrons": {"method": "r²SCAN", "percent_reflected_at_0.15_eV_below_the_Fermi_level_at_it_and_0.15_eV_above": [65, 64, 63], "least_and_most_Bader_charge_e": {"between_the_crystals": {"Ta": [-0.37, 0.3]}, "in_the_lower_crystal": {"Ta": 0.0}}}, "structure": {"repeat_in_the_plane_A": [[8.0951, 0.0, 0.0], [-1.3492, 7.9819, 0.0]], "lower_crystal": {"fills_the_heights_below_A": 3.174, "vectors_A": [[-8.0951, 0.0, 0.0], [1.3492, -7.9819, 0.0], [1.3492, -2.5086, 0.2793]], "atoms_A": [["Ta", 2.677, 3.931, 6.107]]}, "atoms_between_A": [["Ta", 1.34, 5.072, 3.309], ["Ta", 2.685, 2.558, 3.582], ["Ta", 4.027, 0.051, 3.861], ["Ta", 4.031, 5.527, 4.157], ["Ta", 5.38, 3.026, 4.45], ["Ta", 6.734, 0.505, 4.732], ["Ta", 6.719, 5.966, 5.015], ["Ta", -0.029, 3.481, 5.256], ["Ta", 1.329, 0.969, 5.529], ["Ta", 1.34, 6.433, 5.81], ["Ta", 2.706, 3.926, 6.091], ["Ta", 4.055, 1.409, 6.373], ["Ta", 4.021, 6.882, 6.67], ["Ta", 5.374, 4.397, 7.007], ["Ta", 6.731, 1.904, 7.253], ["Ta", 6.706, 7.304, 7.497], ["Ta", 0.001, 4.785, 7.744], ["Ta", 1.333, 2.321, 7.992], ["Ta", 1.31, 7.814, 8.306], ["Ta", 2.731, 5.29, 8.638], ["Ta", 4.021, 2.696, 8.833], ["Ta", 5.285, 0.208, 9.096], ["Ta", -0.051, 0.762, 9.869], ["Ta", 6.682, 3.274, 9.984], ["Ta", 5.326, 5.927, 10.021], ["Ta", 0.015, 6.208, 10.052], ["Ta", 1.393, 3.646, 10.416], ["Ta", 2.606, 1.069, 11.09], ["Ta", 4.025, 3.696, 11.28], ["Ta", 2.471, 6.445, 11.31], ["Ta", 5.755, 0.794, 11.671], ["Ta", 0.106, 2.148, 12.373], ["Ta", -0.242, 4.871, 12.408], ["Ta", -1.11, 7.416, 12.421], ["Ta", 4.41, 6.223, 13.181], ["Ta", 5.684, 3.44, 13.289], ["Ta", 4.01, 1.171, 13.632], ["Ta", 2.556, 3.79, 13.633], ["Ta", 1.447, 6.373, 14.121], ["Ta", 1.446, 0.906, 14.512], ["Ta", 6.767, 0.566, 14.778], ["Ta", 0.001, 3.421, 14.908], ["Ta", 6.737, 5.952, 14.98], ["Ta", 5.361, 2.833, 15.801], ["Ta", 4.061, 5.348, 15.817], ["Ta", 2.765, 7.88, 16.126], ["Ta", 2.673, 2.449, 16.409], ["Ta", 1.4, 5.003, 16.687], ["Ta", 0.054, 7.469, 16.948], ["Ta", 0.019, 1.961, 17.254], ["Ta", 6.801, 4.535, 17.541], ["Ta", 5.44, 7.017, 17.712], ["Ta", 5.41, 1.506, 18.125], ["Ta", 4.076, 4.05, 18.346], ["Ta", 2.746, 6.554, 18.625], ["Ta", 2.708, 1.076, 18.931], ["Ta", 1.379, 3.605, 19.206], ["Ta", 0.023, 6.12, 19.475], ["Ta", 0.017, 0.622, 19.745], ["Ta", 6.778, 3.138, 20.041], ["Ta", 5.422, 5.653, 20.295], ["Ta", 5.421, 0.166, 20.59], ["Ta", 4.063, 2.682, 20.878], ["Ta", 2.725, 5.187, 21.149], ["Ta", 1.375, 7.7, 21.435]], "upper_crystal": {"fills_the_heights_above_A": 21.571, "vectors_A": [[8.0951, 0.0, 0.0], [-1.3492, 7.9819, 0.0], [-1.3492, 2.5086, 0.2793]], "atoms_A": [["Ta", 4.069, 4.051, 18.359]]}}, "notes_on_the_results": {"doubts": ["The bicrystal in which it was searched was distorted even in its grains' middles, so thicker grains may have another form."]}, "run_times": ["r²SCAN relaxation between two leads, in our DFT code (115 atoms): 31 s on one H100.", "r²SCAN transmission in our DFT code (173 atoms): 238 s on one H100.", "PBEsol transmission in our DFT code (173 atoms): 239 s on one H100.", "LAK transmission in our DFT code (173 atoms): 273 s on one H100.", "PBEsol+SOC transmission in our DFT code (173 atoms): 1,501 s on one H100."]}